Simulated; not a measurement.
{"formula": "W4Ir5Ga", "space_group": "P4/mmm", "property": "relaxed structure and formation energy", "method": {"name": "r²SCAN", "program": "our DFT code", "known_error": "On alloys and other crystals with few anions or none in our tests, it missed measured formation enthalpies by 0.05 eV per atom and volumes by 1.5% on average. Its competing phases and elements may have used any of our builds. Put on one zero, their energies agreed within 0.13 meV per atom in nine of ten, but about one magnetic run in fifty ended in another state."}, "notes": ["A learned potential took the relaxation's first steps, and DFT finished it. No distortion of lower symmetry was looked for, except any that an order of spins or orbitals brings, so the crystal may be unstable against one.", "The values with spin–orbit coupling rest on a further run, with no atom moved. All the others leave it out. In our tests on six compounds, our DFT code and VASP differed by 0.01 eV per atom on average in the coupling's effect on the formation energy.", "The hull is built from a list of measured and predicted phases of these elements, in the same method. Most of those were relaxed by a learned potential and then loosely by DFT, which in a few left the potential's cell as it was.", "In our tests the cohesive energies of 22 transition metals missed by 0.4 eV per atom on average, and a compound carries its elements' errors in proportion.", "The states at the Fermi level are averaged over about 0.1 eV.", "A label such as W1 counts that element's sites, in the structure's order.", "The formation energy is relative to bcc W, fcc Ir and α-Ga.", "Our list of phases has no other structure of this formula, so none was compared."], "structure": {"cell": {"a": 2.782, "c": 18.961}, "sites": [["W", "2g", 0, 0, 0.1026], ["W", "2g", 0, 0, 0.3074], ["Ir", "1c", 0.5, 0.5, 0], ["Ir", "2h", 0.5, 0.5, 0.2049], ["Ir", "2h", 0.5, 0.5, 0.4067], ["Ga", "1b", 0, 0, 0.5]], "relaxed_in": "r²SCAN", "before_relaxation": {"source": "a calculated one from the Alexandria database", "space_group": "P4/mmm", "cell": {"a": 2.797, "c": 19.243}, "sites": [["W", "2g", 0, 0, 0.102], ["W", "2g", 0, 0, 0.3061], ["Ir", "1c", 0.5, 0.5, 0], ["Ir", "2h", 0.5, 0.5, 0.204], ["Ir", "2h", 0.5, 0.5, 0.4046], ["Ga", "1b", 0, 0, 0.5]]}}, "values": {"formation_energy_eV_per_atom": -0.331, "energy_above_hull_meV_per_atom": 13, "cohesive_energy_eV_per_atom": 7.36, "band_gap_eV": 0.0, "states_at_fermi_level_per_eV_per_atom": 0.35, "unenhanced_sommerfeld_coefficient_mJ_per_K2_per_mol_of_atoms": 0.83, "density_g_per_cm3": 19.99, "volume_Å3_per_atom": 14.67, "magnetic_order": "none", "formation_energy_with_spin_orbit_eV_per_atom": -0.315, "band_gap_with_spin_orbit_eV": 0.0, "states_at_fermi_level_with_spin_orbit_per_eV_per_atom": 0.36, "dimensions_of_bonding": 3, "is_polar": false, "nearest_neighbours_Å": {"Ir–Ga": 2.65, "W–Ir": 2.72}, "neighbours": {"W1": "8 Ir (4 at 2.76 and 4 at 2.77 Å) and 4 W at 2.78 Å [cuboctahedron]", "W2": "8 Ir (4 at 2.72 and 4 at 2.76 Å) and 4 W at 2.78 Å [cuboctahedron]", "Ir1": "8 W at 2.77 Å and 4 Ir at 2.78 Å [cuboctahedron]", "Ir2": "8 W at 2.76 Å and 4 Ir at 2.78 Å [cuboctahedron]", "Ir3": "4 Ga at 2.65 Å, 4 W at 2.72 Å and 4 Ir at 2.78 Å [cuboctahedron]", "Ga": "8 Ir at 2.65 Å and 4 Ga at 2.78 Å [cuboctahedron]"}, "shortest_distances_of_other_pairs_Å": {"W–Ga": 3.65}, "lowest_mixture_of_other_formulas": [{"formula": "WIr", "space_group": "Pmma", "share_of_atoms": 0.72, "formation_energy_eV_per_atom": -0.301, "structure_is_from": "the Materials Project"}, {"formula": "Ir3Ga5", "space_group": "P-4n2", "share_of_atoms": 0.16, "formation_energy_eV_per_atom": -0.517, "structure_is_from": "the Materials Project"}, {"formula": "WIr2", "space_group": "Pnma", "share_of_atoms": 0.12, "formation_energy_eV_per_atom": -0.367, "structure_is_from": "Alexandria"}], "energy_above_that_mixture_meV_per_atom": 13}, "notes_on_the_results": {"notes": ["No lower state came from starting with parallel spins."]}, "run_times": {"relaxation_and_ground_state": ["The learned potential PET-MAD, first guess at the structure, which DFT may not use (10 atoms): 17 s on 4 vCPUs (AMD EPYC).", "Our DFT code, r²SCAN single point, 5 runs (10 atoms): from 11 s (242 k-points, light settings) to 22 s (242 k-points, spin-polarised, light settings) on 4 vCPUs (AMD EPYC), summing to 87 s.", "Our DFT code, r²SCAN relaxation (10 atoms, 242 k-points, 5 steps): 21 s on 4 vCPUs (AMD EPYC).", "Our DFT code, r²SCAN relaxation (10 atoms, 676 k-points, 4 steps): 11 s on 16 vCPUs (AMD EPYC).", "Our DFT code, r²SCAN single point with band energies (10 atoms, 392 k-points, bands at 177 k-points): 7 s on 16 vCPUs (AMD EPYC).", "Our DFT code, r²SCAN single point with density of states (10 atoms, 162 k-points, 1,296-point k-mesh for the density of states): 33 s on 4 vCPUs (AMD EPYC).", "Our DFT code, r²SCAN+SOC single point with density of states (10 atoms, 162 k-points, 1,296-point k-mesh for the density of states): 28 s on 16 vCPUs (AMD EPYC).", "Together these used 23 vCPU-minutes."]}}